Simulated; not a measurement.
{"formula": "TaNb2W", "space_group": "P2/m", "property": "plasma frequency and Fermi velocity", "method": {"name": "r²SCAN", "program": "The DFT code and BoltzTraP2 26.3.1", "known_error": "In our tests on 28 metals, its plasma frequencies missed the measured ones by 13% in the median and were mostly too high, most of all in the magnets Fe and FeSn, at 1.7 and 2.6 times the measured."}, "notes": ["BoltzTraP2 interpolated the bands from 5880 irreducible k-points. The sums over the Fermi surface are at 300 K, without spin–orbit coupling. The plasma frequency is Drude's, unscreened. All electrons are taken to have one mean free path λ, which isn't calculated. Correlations that make electrons heavier are left out."], "caution": "The crystal's structure or ground state is in some doubt; see the notes after the results.", "structure": {"cell": {"a": 2.829, "b": 4.653, "c": 5.373, "beta": 100.77}, "sites": [["Ta", "1a", 0, 0, 0], ["Nb", "2n", 0.2609, 0.5, 0.7464], ["W", "1g", 0.5, 0, 0.5]], "relaxed_in": "r²SCAN", "starting_structure": "a calculated one from the Alexandria database"}, "values": {"plasma_frequency_eV": 7.32, "rms_fermi_velocity_1e5_m_per_s": 5.9, "resistivity_times_mean_free_path_1e-16_ohm_m2": 5.88, "lowest_plasma_frequency_eV": 6.81, "highest_plasma_frequency_eV": 8.16, "resistivity_times_mean_free_path_along_best_axis_1e-16_ohm_m2": 4.77, "resistivity_times_mean_free_path_along_worst_axis_1e-16_ohm_m2": 6.82}, "ground_state": {"method": "r²SCAN", "program": "dft", "energy_above_hull_meV_per_atom": 31, "magnetic_order": "none"}, "notes_on_the_results": {"notes": ["The plasma frequency is 8.16 eV at 17° from c, 6.91 at 17° from the normal to the bc plane and 6.81 along b, with a root mean square of 7.32. On their own k-mesh, these sums have 1.02 states per eV and atom at the Fermi level.", "The resistivity times λ is 4.77 × 10⁻¹⁶ Ω m² at 16° from c, 6.48 at 16° from the normal to the bc plane and 6.82 along b, with a harmonic mean of 5.88.", "The remaining notes are on the crystal's structure and ground state.", "Another structure of this formula, one from OQMD in space group F-43m, lies 11 meV per atom below the crystal."]}, "run_times": {"this_property": ["r²SCAN single point with band energies, 4 runs (4 atoms, 686 k-points): from 9 s (bands at 294 k-points) to 15 s (bands at 320 k-points) on 4 vCPUs (AMD EPYC), summing to 52 s.", "r²SCAN single point with band energies, 5 runs (4 atoms, 686 k-points): from 6 s (bands at 794 k-points) to 16 s (bands at 1,960 k-points) on 16 vCPUs, summing to 56 s.", "BoltzTraP2, band interpolation and Boltzmann transport, 3 runs (4 atoms): from 10 s (5 bands, 294 irreducible k-points) to 34 s (6 bands, 2,124 irreducible k-points) on 4 vCPUs (AMD EPYC), summing to 58 s.", "BoltzTraP2, band interpolation and Boltzmann transport (4 atoms, 6 bands, 5,880 irreducible k-points): 1.7 min on 32 vCPUs (Intel Xeon).", "Together these used 77 vCPU-minutes."]}}